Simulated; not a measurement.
{"material": "amorphous SiO₂/largely crystalline HfO₂ with an oxide layer of La, at 10.9×10¹⁴ cations/cm²", "family": "thinner and thicker dipole layers between amorphous silica and largely crystalline hafnia", "design": {"dopant": "La", "codopant": null, "share": 50, "cations": 12}, "added_cations_1e14_per_cm2": {"La": 10.88}, "method": "Learned potentials made this structure. NEP89 quenched the two films, and PET-MAD relaxed them, and then, with every mass set to 25 u, melted the middle of the stack at 5000 K, held it at 3200 K for 4.5 ps, cooled it to 1400 K in 9 ps and then to 100 K, and relaxed it. r²SCAN at 500 eV (PAW, Γ point, dipole correction) then relaxed it for up to 12 steps, towards 0.12 eV/Å. Atoms tagged 0 stayed where the potentials put them, and those tagged 2 moved as one body. The undoped stacks' and crystalline oxides' values were calculated beforehand in the DFT code, with the same PAW files. A threshold shift is the vacuum step of a blank, which is the same stack with a layer of HfO₂, less this stack's. The blank's layer has as many cations as this one. What HSE06 adds to the blank is taken from a blank with eight. No cell was tested for whether bonds still join the silica to the hafnia.", "check_against_measurements": "At this dose the method failed its check. With La, Al and Y, mean shifts from the blank were 0.37 V off, where predicting no shift gives 0.29, though the three came out in the measured order. From the stack with no layer, which wasn't the check's zero, they were 0.20 V off. The measured values were interpolated or scaled from other doses, and the other elements and quantities are unchecked at this one. Measured with La alone, in other stacks: −55 mV for each 10¹⁴/cm² (Suarez-Segovia et al., IEEE Electron Device Letters), and −0.35 V from a cap of unknown dose (Sato et al., VLSI Symposium 2008).", "limits": "There is no silicon channel, gate metal or fixed charge, and the layer was put at the interface by hand. The potentials have no explicit long-range electrostatics. PET-MAD's energies favour large dipoles more than r²SCAN's do, so it probably exaggerates differences between layers. The slab's free faces can set its gap. The melt's height is fixed by an assumed volume for each oxide, which the added thickness mostly repeats.", "note": "This is one small glass. Its step scatters from glass to glass by 0.6 to 1.2 V, depending on the layer, so only the mean of many is a prediction. A state's shares are as the DFT code divides it among the atoms, and another division would give other shares.", "zero_of_the_shifts": "The blank only adds HfO₂ to HfO₂, which should shift nothing, yet its vacuum step lies 0.41 ± 0.05 V from that of the stack with no layer, for an unknown cause. So the zero of these shifts is unsure by about that much, and those from the blank were mostly more negative than the measured ones.", "threshold_shift_of_all_cells_V": {"mean": -0.911, "standard_error": 0.063, "cells": 128, "mean_from_the_stack_with_no_layer": -0.501}, "r2SCAN": {"vacuum_step_hafnia_less_silica_eV": -2.255, "slab_gap_eV": 3.417, "highest_filled_state_shares": {"Si": 0.04, "O": 0.94, "Hf": 0.0, "La": 0.02}, "lowest_empty_state_shares": {"Si": 0.0, "O": 0.46, "Hf": 0.51, "La": 0.03}, "threshold_shift_V": 0.433, "largest_force_left_eV_per_angstrom": 0.113, "dopants": {"La": {"effective_coordination_number": 5.56, "oxygen_bond_angstrom": 2.439, "share_of_its_oxygens_on_Si": 0.49, "share_of_its_oxygens_on_Hf": 0.46}}, "Si_O_Si_bridges": 39, "oxygens_on_one_Si": 18, "O_O_bonds": 0}, "structure_from_the_learned_potentials": {"cell_angstrom": [10.5, 10.5, 31.0], "elements": "Si Si Si O O O O O Si O O O O O O O O O Si O Si O O O Si O O O O O Si O Si O O Si Si O Si Si Si O O O Si O O O Si O O Si O Si Si O O O O O O O O Si O O O Si Si O Si Si Hf O O Hf Hf O Hf O O O O O O Hf O Hf O Hf Hf O O Hf Hf O O O O Hf O O Hf O O O O Hf Hf Hf O Hf O O O O O Hf O O O O O Hf O Hf Hf O Hf O O O Hf O Hf O O O O O Hf O O O O La La La O La La La O O O La O O O O O O La O O O O O O O La La La La", "tags": "101000110010010110110100101010110101100011110110011011010001100101011000122122212221121222221212122211121121112211112121112121221111222221211121111111111111111111111111111111", "positions_angstrom": [[5.051, 9.418, 10.66], [5.356, 6.507, 5.945], [5.476, 1.698, 9.309], [4.18, 5.397, 5.784], [1.628, 4.806, 5.712], [1.114, 8.47, 7.879], [4.94, 2.688, 10.52], [8.395, 1.014, 15.008], [8.049, 5.33, 6.157], [6.78, 2.412, 8.61], [0.807, 5.089, 14.465], [6.089, 2.103, 6.093], [2.906, 4.525, 8.008], [4.922, 1.246, 19.979], [0.042, 10.028, 6.08], [8.697, 5.118, 12.161], [6.589, 4.806, 10.476], [6.75, 5.894, 5.352], [2.866, 5.6, 9.274], [5.407, 7.182, 13.868], [1.043, 8.726, 6.287], [5.58, 8.138, 9.816], [2.514, 9.02, 5.728], [9.442, 9.755, 8.413], [0.658, 1.732, 9.575], [4.476, 9.098, 7.631], [3.459, 9.361, 10.412], [7.927, 3.803, 6.665], [2.027, 10.336, 12.383], [8.487, 1.21, 6.862], [8.097, 4.391, 10.85], [2.024, 0.91, 9.964], [0.017, 8.71, 9.037], [2.877, 0.626, 17.083], [3.513, 2.834, 6.071], [0.283, 6.535, 15.047], [9.163, 1.69, 11.777], [0.571, 7.324, 5.626], [4.574, 1.642, 6.444], [4.758, 7.742, 8.465], [7.416, 0.439, 13.836], [0.831, 3.221, 10.018], [5.712, 0.303, 10.121], [6.128, 1.405, 13.73], [0.358, 5.767, 6.065], [1.583, 5.824, 10.182], [6.928, 9.399, 14.186], [5.62, 6.753, 7.528], [9.351, 6.058, 8.591], [5.292, 4.351, 12.667], [9.024, 4.847, 9.609], [4.083, 9.208, 6.05], [4.033, 5.144, 10.352], [2.636, 1.778, 15.958], [9.804, 0.37, 7.284], [9.637, 7.406, 9.415], [4.896, 7.964, 5.326], [0.142, 5.61, 7.686], [4.504, 1.344, 8.049], [8.134, 2.786, 11.157], [1.27, 8.659, 18.653], [0.369, 1.413, 7.989], [4.37, 0.25, 5.626], [5.172, 4.263, 11.048], [9.456, 5.36, 5.33], [0.78, 9.101, 10.412], [3.315, 7.041, 8.631], [2.052, 10.029, 10.797], [5.412, 8.796, 13.808], [8.207, 6.273, 7.477], [3.06, 4.377, 6.385], [7.349, 2.369, 7.074], [4.905, 5.544, 21.43], [9.938, 5.291, 25.618], [6.441, 8.098, 25.673], [8.158, 0.366, 21.494], [1.191, 9.249, 25.242], [9.94, 0.041, 25.619], [8.188, 3.999, 25.247], [1.194, 6.345, 19.886], [1.19, 7.78, 23.852], [1.188, 5.255, 23.66], [2.938, 5.292, 25.614], [3.975, 2.418, 15.279], [4.043, 8.763, 18.4], [2.94, 1.416, 24.144], [1.492, 8.623, 21.138], [8.191, 9.248, 25.247], [6.436, 2.849, 25.674], [6.438, 1.412, 24.149], [1.189, 4.0, 25.242], [8.187, 2.528, 23.86], [6.722, 9.712, 20.604], [2.94, 6.666, 24.144], [6.312, 2.652, 19.276], [4.698, 0.005, 23.661], [6.46, 6.58, 22.008], [2.94, 8.102, 25.669], [4.695, 5.256, 23.662], [4.69, 3.999, 25.244], [6.38, 4.231, 20.877], [2.922, 5.975, 21.934], [1.029, 5.106, 21.477], [8.19, 7.778, 23.858], [9.642, 4.054, 21.126], [8.282, 4.132, 15.47], [8.188, 5.252, 23.664], [10.497, 10.194, 17.936], [8.182, 5.405, 21.413], [1.013, 10.479, 21.581], [4.692, 7.78, 23.856], [9.937, 1.413, 24.146], [9.596, 9.403, 21.24], [4.442, 3.604, 18.543], [9.977, 1.311, 22.035], [6.898, 4.151, 18.034], [8.188, 0.003, 23.664], [2.978, 7.873, 19.87], [6.439, 5.29, 25.621], [0.786, 0.835, 19.684], [1.834, 2.972, 16.746], [9.204, 6.871, 14.788], [1.188, 0.005, 23.66], [10.186, 7.878, 20.086], [9.942, 8.101, 25.67], [5.168, 5.459, 17.637], [4.693, 9.249, 25.245], [1.187, 2.528, 23.853], [10.016, 2.635, 19.531], [10.006, 4.151, 18.249], [6.438, 1.238, 22.14], [8.634, 6.496, 19.806], [6.441, 6.663, 24.148], [4.69, 2.53, 23.854], [9.938, 6.664, 24.146], [6.44, 0.039, 25.623], [2.941, 0.042, 25.612], [9.977, 1.054, 10.528], [2.937, 2.852, 25.668], [4.194, 8.692, 21.156], [4.874, 10.489, 21.547], [2.902, 0.853, 21.809], [9.94, 2.851, 25.671], [9.99, 6.505, 21.976], [3.427, 6.151, 16.771], [0.305, 9.898, 13.887], [6.394, 9.31, 18.407], [1.716, 5.003, 17.944], [9.076, 8.96, 18.563], [3.731, 1.613, 12.989], [2.767, 8.681, 16.393], [2.951, 1.861, 19.138], [9.828, 1.569, 17.714], [1.284, 7.71, 14.468], [4.272, 9.452, 14.739], [7.326, 5.736, 13.93], [6.43, 1.265, 17.801], [0.382, 6.439, 16.701], [5.267, 9.351, 12.25], [2.692, 3.574, 12.889], [1.726, 1.245, 14.713], [10.118, 2.322, 12.919], [8.559, 5.818, 17.391], [8.152, 1.863, 20.031], [0.499, 9.744, 16.118], [1.484, 3.571, 20.145], [5.528, 4.82, 15.709], [6.464, 6.986, 17.612], [8.382, 0.401, 12.483], [4.275, 6.172, 19.61], [6.413, 2.566, 15.888], [0.76, 4.528, 11.819], [3.642, 5.111, 14.319], [10.123, 2.797, 15.366]]}, "structure_after_r2SCAN": {"cell_angstrom": [10.5, 10.5, 31.0], "elements": "Si Si Si O O O O O Si O O O O O O O O O Si O Si O O O Si O O O O O Si O Si O O Si Si O Si Si Si O O O Si O O O Si O O Si O Si Si O O O O O O O O Si O O O Si Si O Si Si Hf O O Hf Hf O Hf O O O O O O Hf O Hf O Hf Hf O O Hf Hf O O O O Hf O O Hf O O O O Hf Hf Hf O Hf O O O O O Hf O O O O O Hf O Hf Hf O Hf O O O Hf O Hf O O O O O Hf O O O O La La La O La La La O O O La O O O O O O La O O O O O O O La La La La", "tags": "101000110010010110110100101010110101100011110110011011010001100101011000122122212221121222221212122211121121112211112121112121221111222221211121111111111111111111111111111111", "positions_angstrom": [[5.049, 9.45, 10.596], [5.356, 6.507, 5.945], [5.478, 1.709, 9.291], [4.18, 5.397, 5.784], [1.628, 4.806, 5.712], [1.114, 8.47, 7.879], [4.915, 2.711, 10.484], [8.309, 1.152, 14.889], [8.049, 5.33, 6.157], [6.78, 2.412, 8.61], [0.787, 5.286, 14.407], [6.089, 2.103, 6.093], [2.906, 4.525, 8.008], [4.869, 1.595, 19.75], [0.042, 10.028, 6.08], [8.61, 5.136, 12.079], [6.56, 4.824, 10.333], [6.75, 5.894, 5.352], [2.846, 5.61, 9.254], [5.264, 7.332, 13.748], [1.043, 8.726, 6.287], [5.597, 8.141, 9.81], [2.514, 9.02, 5.728], [9.442, 9.755, 8.413], [0.671, 1.756, 9.552], [4.476, 9.098, 7.631], [3.466, 9.368, 10.302], [7.927, 3.803, 6.665], [2.097, 10.396, 12.298], [8.487, 1.21, 6.862], [8.046, 4.393, 10.766], [2.042, 0.935, 9.905], [0.017, 8.71, 9.037], [2.737, 0.834, 16.91], [3.513, 2.834, 6.071], [0.252, 6.775, 14.864], [9.11, 1.72, 11.683], [0.571, 7.324, 5.626], [4.574, 1.642, 6.444], [4.758, 7.742, 8.465], [7.358, 0.522, 13.732], [0.831, 3.24, 10.007], [5.743, 0.318, 10.076], [6.08, 1.482, 13.554], [0.358, 5.767, 6.065], [1.56, 5.878, 10.146], [6.872, 9.485, 14.113], [5.62, 6.753, 7.528], [9.351, 6.058, 8.591], [5.325, 4.415, 12.584], [9.035, 4.822, 9.571], [4.083, 9.208, 6.05], [4.009, 5.177, 10.335], [2.575, 1.978, 15.763], [9.804, 0.37, 7.284], [9.633, 7.405, 9.424], [4.896, 7.964, 5.326], [0.142, 5.61, 7.686], [4.504, 1.344, 8.049], [8.07, 2.792, 11.066], [1.23, 8.992, 18.437], [0.369, 1.413, 7.989], [4.37, 0.25, 5.626], [5.168, 4.294, 10.974], [9.456, 5.36, 5.33], [0.786, 9.126, 10.404], [3.315, 7.041, 8.631], [2.083, 10.05, 10.724], [5.334, 8.94, 13.731], [8.207, 6.273, 7.477], [3.06, 4.377, 6.385], [7.349, 2.369, 7.074], [4.881, 5.871, 21.152], [9.898, 5.635, 25.334], [6.402, 8.442, 25.39], [8.112, 0.699, 21.2], [1.152, 9.593, 24.958], [9.9, 0.385, 25.335], [8.149, 4.342, 24.963], [1.153, 6.66, 19.617], [1.15, 8.123, 23.568], [1.149, 5.598, 23.376], [2.899, 5.635, 25.33], [3.948, 2.568, 15.115], [3.998, 9.017, 18.165], [2.9, 1.759, 23.86], [1.436, 8.952, 20.895], [8.152, 9.592, 24.963], [6.397, 3.192, 25.39], [6.399, 1.756, 23.865], [1.15, 4.343, 24.958], [8.148, 2.871, 23.576], [6.665, 10.058, 20.325], [2.901, 7.009, 23.86], [6.266, 2.969, 19.022], [4.659, 0.348, 23.377], [6.425, 6.921, 21.728], [2.901, 8.445, 25.385], [4.656, 5.599, 23.378], [4.651, 4.343, 24.96], [6.354, 4.564, 20.626], [2.881, 6.334, 21.654], [0.983, 5.437, 21.191], [8.151, 8.122, 23.574], [9.596, 4.4, 20.836], [8.222, 4.346, 15.257], [8.149, 5.596, 23.38], [10.464, 10.477, 17.678], [8.14, 5.738, 21.127], [0.968, 10.81, 21.308], [4.653, 8.123, 23.572], [9.898, 1.757, 23.863], [9.55, 9.732, 21.0], [4.392, 3.937, 18.339], [9.933, 1.654, 21.759], [6.857, 4.461, 17.804], [8.15, 0.346, 23.38], [2.937, 8.175, 19.646], [6.4, 5.633, 25.337], [0.737, 1.16, 19.429], [1.826, 3.204, 16.558], [9.159, 7.042, 14.63], [1.149, 0.348, 23.376], [10.14, 8.211, 19.831], [9.903, 8.444, 25.386], [5.145, 5.745, 17.384], [4.654, 9.593, 24.961], [1.148, 2.872, 23.569], [9.988, 2.95, 19.272], [9.975, 4.422, 17.937], [6.406, 1.577, 21.868], [8.606, 6.806, 19.525], [6.402, 7.006, 23.864], [4.651, 2.873, 23.571], [9.9, 7.008, 23.862], [6.401, 0.383, 25.339], [2.902, 0.385, 25.329], [9.983, 1.065, 10.491], [2.898, 3.195, 25.384], [4.14, 9.025, 20.915], [4.842, 10.817, 21.272], [2.857, 1.191, 21.541], [9.901, 3.194, 25.387], [9.945, 6.84, 21.706], [3.393, 6.412, 16.508], [0.237, 10.122, 13.648], [6.33, 9.584, 18.096], [1.687, 5.289, 17.671], [9.029, 9.283, 18.336], [3.698, 1.744, 12.849], [2.642, 8.877, 16.176], [2.907, 2.168, 18.888], [9.776, 1.85, 17.468], [1.225, 7.911, 14.199], [4.246, 9.658, 14.671], [7.252, 5.94, 13.76], [6.366, 1.57, 17.574], [0.393, 6.833, 16.518], [5.204, 9.48, 12.187], [2.656, 3.751, 12.745], [1.669, 1.465, 14.521], [10.051, 2.359, 12.83], [8.533, 6.112, 17.123], [8.118, 2.209, 19.767], [0.395, 9.955, 15.875], [1.44, 3.892, 19.888], [5.482, 5.048, 15.491], [6.436, 7.273, 17.316], [8.34, 0.423, 12.388], [4.261, 6.494, 19.35], [6.359, 2.794, 15.625], [0.686, 4.606, 11.761], [3.584, 5.333, 14.114], [10.052, 2.984, 15.265]]}, "run_times": ["melt and quench of 2 cells with the learned potential PET-MAD, 64 runs (174 atoms): 2,395 to 6,739 s each on 4 vCPUs (AMD EPYC, Intel Xeon).", "r²SCAN relaxation, 128 runs (174 atoms): 139 to 1,175 s each on 16 vCPUs (AMD EPYC, Intel Xeon).", "HSE06 single point, 4 runs (174 atoms): 492 to 1,382 s each on 16 vCPUs (AMD EPYC, Intel Xeon)."]}